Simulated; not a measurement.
{"formula": "Cs2KSb", "space_group": "P6_3/mmc", "property": "spin–orbit splittings at the band edges", "method": {"name": "r²SCAN with spin–orbit coupling", "program": "dft", "known_error": "In our tests on 11 semiconductors with no atom heavier than tellurium, r²SCAN's split-off energies were typically 5% under the measured ones (in Carrier and Wei, arXiv:cond-mat/0403409), while its gaps are usually too narrow, and its spin splittings have had only one test against measurement (Sakano et al., arXiv:1205.3005)."}, "notes": ["The bands, and so the gap, were made self-consistent with spin–orbit coupling, with no atom moved.", "The crystal has an inversion, which with time reversal keeps every level twofold, so no band's spins are split.", "The remaining notes are on the crystal's structure and ground state.", "Without spin–orbit coupling, a narrow gap in r²SCAN+rVV10 of a compound of Sb, Te, Hg or Tl can be too wide as well as too narrow."], "values": {"r²SCAN_gap_without_the_coupling_eV": 0.63, "r²SCAN_gap_with_the_coupling_eV": 0.59, "valence_top_at": "M", "conduction_bottom_at": "Γ", "valence_spin_splitting_meV": 0, "valence_spin_splitting_coefficient_α_eV_Å": 0, "conduction_spin_splitting_meV": 0, "conduction_spin_splitting_coefficient_α_eV_Å": 0}, "structure": {"cell": {"a": 6.186, "c": 11.891}, "sites": [["Cs", "4f", "1/3", "2/3", 0.5846], ["K", "2b", 0, 0, 0.25], ["Sb", "2c", "1/3", "2/3", 0.25]], "relaxed_in": "r²SCAN+rVV10", "starting_structure": "a calculated one, made by putting other elements into a structure from the Materials Project or the Crystallography Open Database and relaxing it with the learned potential PET-OMat"}, "ground_state": {"method": "r²SCAN+rVV10", "program": "dft", "energy_above_hull_meV_per_atom": 13, "magnetic_order": "none"}, "notes_on_the_results": {"notes": ["Without the coupling, neither edge is a threefold level that lies clear of the other bands, so no split-off energy is given."]}, "run_times": {"this_property": ["r²SCAN single point, 2 runs (8 atoms): 7 s (32 k-points) and 15 s (144 k-points) on 4 vCPUs (Intel Xeon).", "r²SCAN single point with band energies, 2 runs (8 atoms, 75 k-points): 13 s (bands at 18 k-points) and 27 s (bands at 56 k-points) on 4 vCPUs (Intel Xeon).", "r²SCAN+SOC single point with band energies (8 atoms, 75 k-points, with a search for the band edges over many further k-points): 6 s on 16 vCPUs (AMD EPYC).", "Together these used 5.7 vCPU-minutes."]}}